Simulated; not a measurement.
{"formula": "Mg2MnGaN4", "space_group": "Pmn2_1", "property": "electric field gradients and quadrupole couplings", "method": {"name": "r²SCAN", "program": "dft", "known_error": "In our tests on 74 crystals, none a known magnet or with a U, 83 quadrupole couplings lay typically 10% from the measured ones, but small ones can be far off, and in four salts with nearly degenerate d orbitals Fe's Mössbauer splittings were mostly 1.6 to 3 times too large."}, "notes": ["The gradients are for atoms at rest. Vzz is the tensor's principal value of largest size. A coupling is the size of eQVzz/h, for the isotope's tabulated quadrupole moment Q (Stone, IAEA, INDC(NDS)-0833, 2021). A site's number counts its element's sites in the structure's order.", "The gradients are those of the magnetic state, whose order, uneven filling of the orbitals or slight distortion can give a site a gradient or an asymmetry that the structure's symmetry forbids. Where it makes a site's atoms differ, the largest is given. An NQR line leaves out the hyperfine field of that order, which would split it.", "The remaining notes are on the crystal's structure and ground state.", "r²SCAN can choose the wrong magnetic order, or give one to a crystal that really has none."], "caution": "Some of these results are doubtful; see the notes after them.", "structure": {"cell": {"a": 6.372, "b": 5.7, "c": 5.14}, "sites": [["Mg", "4b", 0.2486, 0.1726, 0], ["Mn", "2a", 0, 0.6675, 0.0063], ["Ga", "2a", 0, 0.3468, 0.5048], ["N", "2a", 0, 0.3778, 0.8832], ["N", "2a", 0, 0.6539, 0.3491], ["N", "4b", 0.2375, 0.8174, 0.9087]], "relaxed_in": "r²SCAN", "starting_structure": "a calculated one from the Alexandria database"}, "values": {"sites": {"Mg": {"Vzz_1e21_V_per_m2": -1.06, "asymmetry": 0.48, "isotope": "25Mg", "quadrupole_coupling_size_MHz": 5.1, "highest_NQR_line_MHz": 1.47}, "Mn": {"Vzz_1e21_V_per_m2": 3.37, "asymmetry": 0.04, "isotope": "55Mn", "quadrupole_coupling_size_MHz": 26.9, "highest_NQR_line_MHz": 8.07}, "Ga": {"Vzz_1e21_V_per_m2": 2.12, "asymmetry": 0.4, "Vzz_axis": "at 65° to its shortest bond (to N)", "isotope": "69Ga", "quadrupole_coupling_size_MHz": 8.76, "highest_NQR_line_MHz": 4.49}, "N1": {"Vzz_1e21_V_per_m2": -3.22, "asymmetry": 0.98, "isotope": "14N", "quadrupole_coupling_size_MHz": 1.59, "highest_NQR_line_MHz": 1.58}, "N2": {"Vzz_1e21_V_per_m2": -3.62, "asymmetry": 0.92, "isotope": "14N", "quadrupole_coupling_size_MHz": 1.79, "highest_NQR_line_MHz": 1.75}, "N3": {"Vzz_1e21_V_per_m2": 3.59, "asymmetry": 0.79, "isotope": "14N", "quadrupole_coupling_size_MHz": 1.77, "highest_NQR_line_MHz": 1.68}}}, "ground_state": {"method": "r²SCAN", "program": "dft", "energy_above_hull_meV_per_atom": 135, "magnetic_order": "ferromagnetic"}, "notes_on_the_results": {"notes": ["By Löwdin's projections, Ga's p orbital along the axis of Vzz holds 0.54 electrons, and the two across it 0.54 each on average. These counts move charge from anions to cations, so they compare only between sites with like neighbours, and to about 0.03 electron. In our tests an imbalance of under 0.2 electron followed the gradient poorly.", "Where the asymmetry is near 1, Vzz's sign and axis say little.", "The remaining notes are on the crystal's structure and ground state.", "The gap depends on the magnetic order: on the k-points of the final runs in r²SCAN, an order with opposed spins at +1.1 meV per Mn has a gap about 0.7 eV wider than the given order's.", "Without a U, the gap in r²SCAN of a compound with moments on an open d shell can be several times too narrow."]}, "run_times": {"this_property": ["r²SCAN single point with electric field gradients (16 atoms, 240 k-points, spin-polarised): 16 s on 16 vCPUs (AMD EPYC).", "r²SCAN single point (16 atoms, 240 k-points, spin-polarised): 33 s on 16 vCPUs (AMD EPYC).", "Together these used 13 vCPU-minutes."]}}